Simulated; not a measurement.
{"formula": "Mg5Hf", "space_group": "P4/mmm", "property": "plasma frequency and Fermi velocity", "method": {"name": "r²SCAN", "program": "The DFT code and BoltzTraP2 26.3.1", "known_error": "In our tests on 28 metals, its plasma frequencies missed the measured ones by 13% in the median and were mostly too high, most of all in the magnets Fe and FeSn, at 1.7 and 2.6 times the measured."}, "notes": ["BoltzTraP2 interpolated the bands from 162 irreducible k-points. The sums over the Fermi surface are at 300 K, without spin–orbit coupling. The plasma frequency is Drude's, unscreened. All electrons are taken to have one mean free path λ, which isn't calculated. Correlations that make electrons heavier are left out."], "structure": {"cell": {"a": 3.178, "c": 13.09}, "sites": [["Mg", "1a", 0, 0, 0], ["Mg", "2g", 0, 0, 0.3345], ["Mg", "2h", 0.5, 0.5, 0.1664], ["Hf", "1d", 0.5, 0.5, 0.5]], "relaxed_in": "r²SCAN", "starting_structure": "a calculated one from the Alexandria database"}, "values": {"plasma_frequency_eV": 4.99, "rms_fermi_velocity_1e5_m_per_s": 7.22, "resistivity_times_mean_free_path_1e-16_ohm_m2": 15.0, "lowest_plasma_frequency_eV": 3.87, "highest_plasma_frequency_eV": 5.47, "resistivity_times_mean_free_path_along_best_axis_1e-16_ohm_m2": 12.8, "resistivity_times_mean_free_path_along_worst_axis_1e-16_ohm_m2": 23.4}, "ground_state": {"method": "r²SCAN", "program": "dft", "energy_above_hull_meV_per_atom": 52, "magnetic_order": "none"}, "notes_on_the_results": {"notes": ["The plasma frequency is 5.47 eV in the ab plane and 3.87 along c, with a root mean square of 4.99. On their own k-mesh, these sums have 0.40 states per eV and atom at the Fermi level.", "The resistivity times λ is 12.8 × 10⁻¹⁶ Ω m² in the ab plane and 23.4 along c, with a harmonic mean of 15.0."]}, "run_times": {"this_property": ["r²SCAN single point with band energies, 2 runs (6 atoms, 324 k-points): 11 s (bands at 77 k-points) and 12 s (bands at 162 k-points) on 4 vCPUs (AMD EPYC).", "r²SCAN single point with band energies (6 atoms, 324 k-points, bands at 320 k-points): 12 s on 16 vCPUs (AMD EPYC).", "BoltzTraP2, band interpolation and Boltzmann transport, 2 runs (6 atoms, 7 bands): 11 s (77 irreducible k-points) and 13 s (162 irreducible k-points) on 4 vCPUs (AMD EPYC).", "Together these used 6.3 vCPU-minutes."]}}